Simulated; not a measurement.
{"material": "ZnO with Sc on 4.17% of the cation sites and compensating vacancies on 2.08% of the cation sites, stress-free", "series": ["ZnO with 2 X on cation sites and 1 cation vacancy, in a cell of 48 formula units, stress-free: the element X changes", "ZnO with 2n Sc on cation sites and n cation vacancies, in a cell of 48 formula units, stress-free: the number n changes"], "method": "Plane-wave PAW DFT in our DFT code, with static nuclei, in a neutral periodic cell of 48 formula units, Zn45Sc2O48. Structures were searched with the learned potential PET-MAD, which also proposed the steps, and relaxed on r²SCAN+rVV10's forces at the k-point (¼, ¼, ¼). Values in r²SCAN, PBEsol and LDA are each relaxed again in that functional, on its own lattice, and HSE06's are single points on the r²SCAN+rVV10 structures. Energies, gaps and charges are taken on four k-points that include Γ, after a search for lower electronic states, which also tries spin in the main method, and in the others if the gap is narrow. A gap is between the last filled and the first empty level there, a defect's included. The smooth cutoff is centred at 570 eV, or 510 eV in HSE06. The cell's size and c/a are free, and it keeps its hexagonal shape. The cations are in one fixed quasi-random arrangement. Coordinations are Hoppe's effective ones, with their weighted bond lengths. The dopants' and vacancies' sites aren't searched again in the reversed state, so it can differ in energy. Uniform reversal is a climbing elastic band on which the columns of atoms along c are held in step. The atoms are otherwise free. A barrier is its top over the starting state. That top wasn't tested for a second unstable direction, so a lower way may lie beside it. The polarisation is half the charge that a reversal moves along c, by Berry phases. Those phases, and the images' and the reversed state's energies, are at (¼, ¼, ¼). The steepest slope is the field along c at which the band's own path would run downhill throughout. Nothing is relaxed in a field, so it only estimates the intrinsic coercive field. Real films switch by nuclei and moving walls, at lower fields. The free path holds no atoms, and its barrier depends on the cell's size. It was searched with PET-MAD, on which its way between the saddles rests. The other methods have only the saddle that is highest in the main one.", "known_errors": ["The checks against measurements give mean differences, for r²SCAN+rVV10 unless another method is named. Our marks were set beforehand. A value's is in brackets, and changes between compositions or stresses have to be within 50% of their size, with 80% going the right way.", "The polarisation, against the remanent one of AlScN, AlBN, AlYN, AlGdN, GaScN and ZnMgO films: 7% off on 15 values (mark 10%); the changes are 37% off; 6 of 6 go the right way. This met our marks.", "The steepest slope of a uniform reversal's energy against its polarisation, in stress-free cells, against alloy films' coercive fields: 4.0 times as large on 9 values (mark 50%). This missed our marks. In clamped AlScN it's 6 times. Films switch by nuclei and moving walls.", "That slope's relative changes, against those of coercive fields: the changes are 39% off; 12 of 14 go the right way. This met our marks.", "Barriers have no measured values. Other dopants weren't checked, nor the effects of vacancies.", "VASP's r²SCAN+rVV10 differs by 1% on 6 barriers (of 228 meV per formula unit on average).", "In undoped crystals, on 24 barriers (of 409 meV per formula unit on average), the differences from the RPA are 3% for r²SCAN+rVV10, 4% for r²SCAN, 8% for PBEsol, 4% for LDA and 2% for HSE06.", "The free path is searched twice, the second time harder, and the lower sound one is kept. ", "Our DFT code warns that the Berry phases' mesh is coarse, but 2×2×4 k-points changed 7 polarisations by 0.2% at most.", "Another quasi-random arrangement of the dopants changed 12 uniform barriers by 4% on average, and 19 meV per formula unit at most."], "starting_state": {"r²SCAN+rVV10": {"a_A": 3.245, "c_A": 5.149, "c_over_a": 1.587, "mean_u": 0.3853, "least_and_most_buckling_of_a_column_A": [0.47, 0.63], "volume_per_cation_site_A3": 23.47, "by_element": {"Zn": {"coordination": 4.0, "bond_A": 1.967, "bader_charge_e": 1.29}, "Sc": {"coordination": 3.9, "bond_A": 1.996, "bader_charge_e": 2.04}, "O": {"coordination": 3.9, "bond_A": 1.968, "bader_charge_e": -1.29}}}, "gap_eV": {"r²SCAN+rVV10": 1.21, "HSE06": 2.5}}, "uniform_reversal": {"by the layered hexagonal structure": {"motion": "Each buckled layer flattens, and buckles the other way.", "barrier_meV_per_formula_unit": {"r²SCAN+rVV10": 78.6, "r²SCAN": 88.6, "PBEsol": 91.8, "LDA": 92.4, "HSE06": 98.6}, "polarisation_uC_per_cm2": {"r²SCAN+rVV10": 81.6, "r²SCAN": 82.0, "PBEsol": 83.2, "LDA": 84.8}, "steepest_slope_as_a_field_there_and_back_MV_per_cm": {"r²SCAN+rVV10": [13.0, 13.5], "r²SCAN": [13.7, 14.9], "PBEsol": [14.0, 15.2], "LDA": [14.7, 15.5]}, "reversed_state's_energy_meV_per_formula_unit": {"r²SCAN+rVV10": 0.8, "r²SCAN": -0.3, "PBEsol": -0.4, "LDA": 0.0}, "r²SCAN+rVV10": {"anions'_mean_travel_against_the_cations_A": 1.196, "effective_charge_of_an_anion_over_that_travel_e": -2.0, "images": {"charge_switched_uC_per_cm2": [0.0, 6.4, 14.2, 24.0, 37.9, 57.3, 89.5, 109.4, 127.1, 140.1, 149.8, 157.1, 163.1], "energy_meV_per_formula_unit": [0.0, 4.9, 18.0, 36.6, 57.6, 73.5, 78.9, 74.8, 59.0, 38.2, 19.3, 5.9, 0.8], "largest_force_left_eV_per_A": 0.03}}, "top": {"r²SCAN+rVV10": {"a_A": 3.418, "c_A": 4.458, "c_over_a": 1.304, "mean_u": 0.51, "least_and_most_buckling_of_a_column_A": [-0.08, 0.06], "volume_per_cation_site_A3": 22.55, "by_element": {"Zn": {"coordination": 4.3, "bond_A": 2.019, "bader_charge_e": 1.31}, "Sc": {"coordination": 4.6, "bond_A": 2.032, "bader_charge_e": 2.04}, "O": {"coordination": 4.3, "bond_A": 2.02, "bader_charge_e": -1.31}}}, "gap_eV": {"r²SCAN+rVV10": 1.48, "HSE06": 2.77}}}}, "lowest_free_path_found": {"search": "PET-MAD relaxed 10 paths, towards 1 reversed state. The one that was kept, by its r²SCAN+rVV10 top, began as the route by the layered hexagonal structure, taken by single columns. It has 20 high summits in PET-MAD, of which r²SCAN+rVV10 refined 1.", "barrier_meV_per_formula_unit": {"r²SCAN+rVV10": 53.7, "r²SCAN": 48.1, "PBEsol": 46.3, "LDA": 53.5, "HSE06": 40.5}, "r²SCAN+rVV10": {"barrier_eV_per_cell": 2.58, "barrier_over_the_lowest_uniform_one": 0.68, "columns_at_the_top": {"under a fifth of the way": 10, "on their way": 2, "over four fifths of the way": 12}}, "top": {"r²SCAN+rVV10": {"a_A": 3.263, "c_A": 5.211, "c_over_a": 1.597, "mean_u": 0.5116, "least_and_most_buckling_of_a_column_A": [-0.65, 0.66], "volume_per_cation_site_A3": 24.02, "by_element": {"Zn": {"coordination": 3.9, "bond_A": 1.964, "bader_charge_e": 1.29}, "Sc": {"coordination": 3.9, "bond_A": 1.981, "bader_charge_e": 2.02}, "O": {"coordination": 3.8, "bond_A": 1.965, "bader_charge_e": -1.29}}}, "gap_eV": {"r²SCAN+rVV10": 1.33, "HSE06": 2.64}}}, "changes": {"from": "ZnO, stress-free", "the barrier to uniform reversal by the layered hexagonal structure, in meV per formula unit": {"r²SCAN+rVV10": -29.0, "r²SCAN": -30.2, "PBEsol": -29.9, "LDA": -32.0, "HSE06": -32.6, "methods_agree_on_the_sign": "yes"}, "the barrier on the lowest free path found, in meV per formula unit": {"r²SCAN+rVV10": -13.2, "r²SCAN": -13.8, "PBEsol": -13.5, "LDA": -13.7, "HSE06": -15.2, "methods_agree_on_the_sign": "yes"}, "the polarisation that reverses by the layered hexagonal structure, in μC/cm²": {"r²SCAN+rVV10": -3.8, "r²SCAN": -2.9, "PBEsol": -2.4, "LDA": -3.5, "methods_agree_on_the_sign": "yes"}}, "r²SCAN+rVV10_structure_at_the_top_by_the_layered_hexagonal_structure": {"cell_A": [[10.254, 0.0, 0.0], [0.0, 11.841, 0.0], [0.0, 0.0, 8.916]], "fractional_positions": {"Zn": "0.9991 0.0002 0.9665; 0.1655 0.2503 0.9674; 0.0009 0.1658 0.2186; 0.1649 0.4172 0.2180; 0.9993 0.9991 0.4694; 0.1667 0.2514 0.4686; 0.0004 0.1661 0.7178; 0.1664 0.4169 0.7184; 0.9993 0.4996 0.9675; 0.1667 0.7497 0.9658; 0.0018 0.6668 0.2177; 0.1655 0.9158 0.2106; 0.9991 0.4992 0.4689; 0.1656 0.7486 0.4708; 0.0006 0.6658 0.7187; 0.1675 0.9173 0.7241; 0.3383 0.9989 0.9755; 0.5019 0.2507 0.9667; 0.3329 0.1713 0.2112; 0.4978 0.4162 0.2180; 0.5026 0.2519 0.4698; 0.3339 0.1676 0.7240; 0.4983 0.4171 0.7185; 0.3324 0.5005 0.9675; 0.4962 0.7557 0.9817; 0.3281 0.6648 0.2178; 0.3325 0.5012 0.4689; 0.4973 0.7537 0.4571; 0.3357 0.6676 0.7192; 0.5040 0.9158 0.7275; 0.6596 0.9972 0.9897; 0.8324 0.2478 0.9674; 0.6671 0.1679 0.2178; 0.8354 0.4135 0.2179; 0.6637 0.9969 0.4484; 0.8328 0.2468 0.4690; 0.6664 0.1629 0.7189; 0.8345 0.4144 0.7184; 0.6670 0.4983 0.9612; 0.8354 0.7521 0.9607; 0.8369 0.9193 0.2168; 0.6677 0.4968 0.4750; 0.8370 0.7529 0.4758; 0.6644 0.6681 0.7157; 0.8297 0.9204 0.7197", "Sc": "0.3383 0.9988 0.4555; 0.6687 0.6654 0.2209", "O": "0.0027 0.0004 0.2242; 0.1656 0.2521 0.2237; 0.0016 0.1660 0.4737; 0.1661 0.4177 0.4740; 0.0004 0.9996 0.7228; 0.1665 0.2507 0.7231; 0.0002 0.1665 0.9732; 0.1660 0.4170 0.9731; 0.9985 0.5009 0.2231; 0.1653 0.7506 0.2240; 0.9996 0.6654 0.4742; 0.1665 0.9147 0.4762; 0.9994 0.4997 0.7240; 0.1665 0.7496 0.7233; 0.9996 0.6665 0.9729; 0.1680 0.9170 0.9707; 0.3200 0.0086 0.2322; 0.4998 0.2513 0.2240; 0.3350 0.1700 0.4761; 0.4997 0.4185 0.4736; 0.3315 0.0021 0.7169; 0.5009 0.2514 0.7233; 0.3337 0.1671 0.9711; 0.5000 0.4181 0.9734; 0.3315 0.4983 0.2238; 0.4976 0.7356 0.2232; 0.3326 0.6674 0.4745; 0.5029 0.9146 0.4870; 0.3326 0.5002 0.7235; 0.5016 0.7461 0.7250; 0.3321 0.6665 0.9732; 0.4976 0.9164 0.9542; 0.6789 0.0056 0.2209; 0.8356 0.2500 0.2245; 0.6655 0.1657 0.4740; 0.8336 0.4150 0.4743; 0.6680 0.0011 0.7270; 0.8335 0.2490 0.7228; 0.6659 0.1673 0.9734; 0.8328 0.4159 0.9726; 0.6678 0.4955 0.2248; 0.8380 0.7524 0.2253; 0.6689 0.6660 0.4640; 0.8335 0.9168 0.4757; 0.6674 0.5012 0.7221; 0.8320 0.7489 0.7218; 0.6688 0.6662 0.9830; 0.8338 0.9160 0.9716"}}, "run_times": ["one route's r²SCAN+rVV10 relaxations and elastic bands in our DFT code, with starts and steps from PET-MAD (95 atoms): 585 s on 8 vCPUs (AMD EPYC).", "a search for paths with PET-MAD, and its r²SCAN+rVV10 saddles in our DFT code, 2 runs (95 atoms): 1,760 to 4,556 s each on 16 vCPUs (AMD EPYC).", "r²SCAN+rVV10 single points in our DFT code, with a search for lower electronic states and Bader charges (95 atoms): 1,288 s on 8 vCPUs (Intel Xeon).", "the phases, bands and saddle relaxed again in r²SCAN, in our DFT code, with steps from PET-MAD (95 atoms): 633 s on 8 vCPUs (Intel Xeon).", "r²SCAN single points in our DFT code, with a search for lower electronic states (95 atoms): 466 s on 8 vCPUs (AMD EPYC).", "the phases, bands and saddle relaxed again in PBEsol, in our DFT code, with steps from PET-MAD (95 atoms): 705 s on 8 vCPUs (Intel Xeon).", "PBEsol single points in our DFT code, with a search for lower electronic states (95 atoms): 1,354 s on 8 vCPUs (Intel Xeon).", "the phases, bands and saddle relaxed again in LDA, in our DFT code, with steps from PET-MAD (95 atoms): 588 s on 8 vCPUs (Intel Xeon).", "LDA single points in our DFT code, with a search for lower electronic states (95 atoms): 116 s on 8 vCPUs (AMD EPYC).", "HSE06 single points in our DFT code, with a search for lower electronic states (95 atoms): 45 s on one H100.", "r²SCAN+rVV10 single points in our DFT code, with a search for lower electronic states and Berry phases (95 atoms): 580 s on 8 vCPUs (AMD EPYC).", "r²SCAN single points in our DFT code, with a search for lower electronic states and Berry phases (95 atoms): 612 s on 8 vCPUs (Intel Xeon).", "PBEsol single points in our DFT code, with a search for lower electronic states and Berry phases (95 atoms): 183 s on 8 vCPUs (AMD EPYC).", "LDA single points in our DFT code, with a search for lower electronic states and Berry phases (95 atoms): 143 s on 8 vCPUs (AMD EPYC)."]}